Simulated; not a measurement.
{"material": "amorphous Ba₀.₇Sr₀.₃O₁ on GaN", "family": "amorphous insulators on GaN and silicon carbide", "design": {"channel": "GaN", "host": "Ba", "guest": "Sr", "share": 0.3, "nitrogen": 0}, "what": "one cell of amorphous Ba₀.₇Sr₀.₃O₁", "formula": "Ba32Sr14O46", "method": "Quenched from the melt with the learned potential PET-MAD, which also gave the vibrations, and relaxed with its cell in r²SCAN (our DFT code). The gap with vibrations is from one snapshot, so its difference from the gap at rest is noisy. A gap is at Γ. It passes over one filled level for every 20 anions, and up to as many empty ones that are spread over fewer than ten atoms. Our DFT code is version 0.2.0, and VASP is version 6.6.1, in our patched build r10. PET-MAD gives forces in two ways, as the gradient of its energy and by a quicker direct prediction, which needn't agree with it. This cell was quenched with the gradient, and the glasses in the method's own check against measurements with the direct forces. The optical permittivity is from r²SCAN in VASP.", "check_against_measurements": {"summary": "Barriers for holes were compared with 18 photoemission values from three groups, mostly of simple oxides on GaN. A change of insulator within one group's values was 0.63 eV off, against 1.03 eV for predicting no change, but among the metal oxides alone it was hardly better than predicting no change. Barriers for electrons failed the same check (1.6 eV off, no better than no change), and oxynitrides, the interface's own dipole and the other properties are unchecked.", "properties": {"barrier for holes": {"bar": "missed, with an error in a change of 0.63 eV, where 0.5 was allowed and predicting no change gives 1.03", "least_change_taken_as_resolved": "0.65 eV"}}, "failed": {"barrier for electrons": "an error in a change of 1.63 eV, against a bar of 0.50 and 1.60 for predicting no change"}}, "known_limit": "Against 12 measured cases on GaN and SiC, ten of this method's conduction edges were within about 0.8 eV, as often high as low. MgO's was about 3 eV too low, and that of an oxide of Al and Ti 1.5 eV too high. So a change in the barrier for electrons between insulators was no better than predicting none.", "caveats": ["By our own rule, a cell is partly crystallised if its cations' strongest Bragg peak is over half a perfect crystal's. Glassy ones have 0.15 to 0.4 of it, and some lie between.", "The hybrid's gaps of these glasses can miss those of real films by about 2 eV either way. Silica's is 9.9 eV against a measured 8.9 (Afanas'ev and Stesmans, 2000), and MgO's barriers on GaN are 2.3 eV for holes and 0.1 for electrons, against a measured 1.2 and 2.8 (Supardan and colleagues, 2019)."], "quench_ps": 13.8, "partly_crystallised": false, "density_g_cm3": 5.425, "optical_permittivity_zz": 3.889, "gap_ev": {"r2scan": 2.498, "hse06": 3.364, "dielectric_dependent_pbe0": 4.143, "dielectric_dependent_pbe0_with_vibrations": 3.99}, "cations": {"Ba": {"anions_around": 5.062, "median_bond_angstrom": 2.682}, "Sr": {"anions_around": 5.286, "median_bond_angstrom": 2.55}}, "largest_force_left_ev_angstrom": 0.078, "structure_from_learned_potential": {"lattice_angstrom": [[12.932, 0.0, 0.0], [0.0, 12.932, 0.0], [0.0, 0.0, 12.932]], "sites_fractional": [["Ba", 0.2539, 0.0283, 0.3777], ["O", 0.9647, 0.871, 0.5446], ["O", 0.8726, 0.9838, 0.1021], ["Ba", 0.6082, 0.7701, 0.6784], ["Ba", 0.7516, 0.9701, 0.8061], ["O", 0.1297, 0.4092, 0.9394], ["Ba", 0.9647, 0.7469, 0.1987], ["O", 0.5879, 0.9142, 0.1397], ["Sr", 0.1098, 0.8005, 0.4496], ["O", 0.6971, 0.3485, 0.5689], ["Sr", 0.3194, 0.5945, 0.651], ["Ba", 0.2876, 0.2945, 0.3075], ["Sr", 0.0178, 0.5669, 0.9619], ["O", 0.8913, 0.7189, 0.0061], ["Ba", 0.5659, 0.0431, 0.5332], ["Ba", 0.2419, 0.3536, 0.5722], ["O", 0.1231, 0.7052, 0.8483], ["Ba", 0.2545, 0.8353, 0.178], ["Ba", 0.5443, 0.4918, 0.8372], ["O", 0.2688, 0.1391, 0.2057], ["O", 0.3605, 0.5298, 0.8182], ["Ba", 0.7713, 0.1399, 0.1752], ["O", 0.9334, 0.9269, 0.8161], ["O", 0.3183, 0.8463, 0.9735], ["Sr", 0.7114, 0.3013, 0.3878], ["O", 0.1958, 0.9987, 0.7814], ["O", 0.6498, 0.5005, 0.0162], ["Ba", 0.0321, 0.0589, 0.1987], ["Ba", 0.264, 0.0555, 0.9548], ["Ba", 0.7851, 0.2187, 0.6956], ["Ba", 0.7909, 0.3504, 0.9687], ["Sr", 0.9295, 0.1015, 0.9426], ["O", 0.4267, 0.7397, 0.6531], ["O", 0.6546, 0.8149, 0.8862], ["Ba", 0.2735, 0.6564, 0.953], ["O", 0.1424, 0.6976, 0.0987], ["O", 0.9929, 0.4894, 0.13], ["Ba", 0.0814, 0.3178, 0.0967], ["Ba", 0.0194, 0.242, 0.461], ["Ba", 0.9891, 0.7401, 0.6991], ["O", 0.0997, 0.8973, 0.2796], ["O", 0.9061, 0.6118, 0.5857], ["O", 0.6647, 0.8522, 0.4977], ["Ba", 0.5085, 0.3759, 0.1085], ["Sr", 0.8232, 0.4755, 0.6615], ["O", 0.4619, 0.0635, 0.9921], ["O", 0.9596, 0.1825, 0.7729], ["O", 0.5589, 0.6295, 0.3508], ["O", 0.0884, 0.0465, 0.0244], ["Ba", 0.8254, 0.9692, 0.4698], ["Ba", 0.5859, 0.5048, 0.523], ["Sr", 0.29, 0.095, 0.6538], ["O", 0.4675, 0.0619, 0.685], ["O", 0.8822, 0.4696, 0.8422], ["O", 0.6638, 0.5828, 0.691], ["O", 0.2392, 0.9217, 0.5476], ["O", 0.16, 0.6767, 0.5912], ["Ba", 0.3804, 0.8104, 0.4785], ["Ba", 0.8065, 0.6801, 0.4405], ["Ba", 0.6827, 0.5772, 0.2097], ["Ba", 0.0327, 0.0234, 0.684], ["Sr", 0.299, 0.3681, 0.8766], ["O", 0.4761, 0.3318, 0.9238], ["O", 0.8522, 0.1798, 0.3574], ["O", 0.0232, 0.3806, 0.5958], ["O", 0.768, 0.7497, 0.2436], ["Sr", 0.9335, 0.4547, 0.2935], ["O", 0.9962, 0.6257, 0.3539], ["O", 0.7361, 0.164, 0.8843], ["O", 0.2221, 0.1871, 0.4852], ["O", 0.2789, 0.7148, 0.3316], ["Ba", 0.1643, 0.5585, 0.2291], ["Ba", 0.2606, 0.8287, 0.7383], ["Ba", 0.5881, 0.8251, 0.314], ["Sr", 0.3911, 0.5674, 0.345], ["O", 0.1008, 0.3707, 0.339], ["O", 0.7479, 0.0501, 0.6245], ["O", 0.4452, 0.9743, 0.3739], ["O", 0.7607, 0.4777, 0.3547], ["O", 0.385, 0.4846, 0.5131], ["O", 0.2402, 0.2681, 0.7362], ["Ba", 0.0447, 0.8539, 0.96], ["Ba", 0.5348, 0.1615, 0.8515], ["O", 0.9087, 0.2383, 0.076], ["Ba", 0.4816, 0.0819, 0.1873], ["Sr", 0.0571, 0.5448, 0.5124], ["Ba", 0.7548, 0.6385, 0.9039], ["Sr", 0.7543, 0.8504, 0.0781], ["Sr", 0.5012, 0.8863, 0.9793], ["Sr", 0.0498, 0.3377, 0.7785], ["O", 0.3459, 0.4527, 0.2045], ["O", 0.602, 0.245, 0.2308]]}, "structure_after_r2scan": {"lattice_angstrom": [[11.609, 0.911, 0.019], [0.911, 13.64, -0.109], [0.019, -0.109, 12.354]], "sites_fractional": [["Ba", 0.2172, 0.0494, 0.3609], ["O", 0.9269, 0.8519, 0.4991], ["O", 0.8668, 0.9933, 0.025], ["Ba", 0.5971, 0.6619, 0.6671], ["Ba", 0.7057, 0.9351, 0.6807], ["O", 0.1133, 0.4076, 0.0224], ["Ba", 0.9554, 0.7257, 0.1969], ["O", 0.5625, 0.7522, 0.0581], ["Sr", 0.1312, 0.8112, 0.4248], ["O", 0.8342, 0.3557, 0.5064], ["Sr", 0.2886, 0.5921, 0.699], ["Ba", 0.3167, 0.3267, 0.3704], ["Sr", 0.0485, 0.5737, 0.9328], ["O", 0.8924, 0.7247, 0.9946], ["Ba", 0.526, 0.0997, 0.4835], ["Ba", 0.3031, 0.3488, 0.6704], ["O", 0.1356, 0.6846, 0.8162], ["Ba", 0.2544, 0.8006, 0.1626], ["Ba", 0.5895, 0.4054, 0.8666], ["O", 0.2593, 0.1942, 0.2179], ["O", 0.3676, 0.469, 0.8501], ["Ba", 0.7215, 0.1604, 0.0418], ["O", 0.9354, 0.91, 0.7573], ["O", 0.279, 0.8617, 0.9602], ["Sr", 0.7791, 0.2505, 0.3476], ["O", 0.1412, 0.0204, 0.7945], ["O", 0.634, 0.4939, 0.0364], ["Ba", 0.9859, 0.0602, 0.1672], ["Ba", 0.2369, 0.0657, 0.9544], ["Ba", 0.7585, 0.2412, 0.6556], ["Ba", 0.8446, 0.4317, 0.0756], ["Sr", 0.9373, 0.0811, 0.8565], ["O", 0.4109, 0.7143, 0.7627], ["O", 0.6689, 0.7843, 0.7974], ["Ba", 0.3476, 0.6484, 0.9502], ["O", 0.1613, 0.6618, 0.0687], ["O", 0.8453, 0.581, 0.2126], ["Ba", 0.0712, 0.2822, 0.1658], ["Ba", 0.0445, 0.2661, 0.5119], ["Ba", 0.9705, 0.7356, 0.6678], ["O", 0.0899, 0.9047, 0.2437], ["O", 0.8956, 0.5943, 0.5387], ["O", 0.6321, 0.8861, 0.4883], ["Ba", 0.5518, 0.3731, 0.1827], ["Sr", 0.874, 0.4659, 0.6695], ["O", 0.5531, 0.0006, 0.0053], ["O", 0.9645, 0.2057, 0.7026], ["O", 0.5703, 0.6421, 0.4527], ["O", 0.0475, 0.1659, 0.992], ["Ba", 0.8159, 0.977, 0.3842], ["Ba", 0.5926, 0.4547, 0.4868], ["Sr", 0.2693, 0.0913, 0.6717], ["O", 0.4642, 0.0074, 0.6946], ["O", 0.8902, 0.4772, 0.8711], ["O", 0.6559, 0.4776, 0.6915], ["O", 0.2116, 0.9595, 0.544], ["O", 0.183, 0.7004, 0.5731], ["Ba", 0.4266, 0.8599, 0.5281], ["Ba", 0.7648, 0.7327, 0.4304], ["Ba", 0.6223, 0.6071, 0.2106], ["Ba", 0.9947, 0.015, 0.6039], ["Sr", 0.3118, 0.3435, 0.9659], ["O", 0.5014, 0.2603, 0.0152], ["O", 0.9706, 0.1296, 0.3716], ["O", 0.0966, 0.4119, 0.6637], ["O", 0.7571, 0.8437, 0.2435], ["Sr", 0.8787, 0.4804, 0.3734], ["O", 0.1352, 0.6487, 0.336], ["O", 0.7222, 0.1788, 0.8438], ["O", 0.2924, 0.2055, 0.5212], ["O", 0.3505, 0.7953, 0.3499], ["Ba", 0.1845, 0.5188, 0.1981], ["Ba", 0.2243, 0.8429, 0.7395], ["Ba", 0.5332, 0.8567, 0.2595], ["Sr", 0.3566, 0.623, 0.4035], ["O", 0.0912, 0.402, 0.3583], ["O", 0.7441, 0.0875, 0.5506], ["O", 0.4353, 0.0131, 0.3332], ["O", 0.6981, 0.4338, 0.3064], ["O", 0.339, 0.4804, 0.5292], ["O", 0.2834, 0.2208, 0.8305], ["Ba", 0.0331, 0.8392, 0.9419], ["Ba", 0.5179, 0.1245, 0.8532], ["O", 0.8387, 0.2578, 0.1611], ["Ba", 0.4618, 0.1233, 0.1735], ["Sr", 0.1119, 0.5437, 0.4953], ["Ba", 0.7295, 0.6431, 0.9286], ["Sr", 0.7321, 0.8762, 0.0442], ["Sr", 0.4872, 0.8529, 0.905], ["Sr", 0.0504, 0.3076, 0.8439], ["O", 0.3937, 0.4958, 0.2611], ["O", 0.5694, 0.2192, 0.3225]]}, "run_times": ["r²SCAN and HSE06 on the channel's crystal in our DFT code (4 atoms): 11 s on 16 vCPUs (Intel Xeon).", "melt and quench of the insulator on the channel with PET-MAD, 10 runs (277 atoms): 1,008 to 3,112 s each on 16 vCPUs (AMD EPYC).", "r²SCAN relaxation of the stack in our DFT code, 10 runs (367 atoms): 576 to 1,759 s each on 16 vCPUs (AMD EPYC, Intel Xeon).", "melt, quench and vibrations of the glass with PET-MAD, on its energy's gradient, 6 runs (92 atoms): 1,599 to 2,182 s each on 4 vCPUs (Intel Xeon).", "r²SCAN relaxation of the glass in our DFT code, 6 runs (92 atoms): 486 to 1,267 s each on 16 vCPUs (AMD EPYC, Intel Xeon).", "levels of the glass in our DFT code, once with HSE06 and twice with dielectric-dependent PBE0, 6 runs (92 atoms): 263 to 602 s each on 16 vCPUs (AMD EPYC, Intel Xeon)."]}